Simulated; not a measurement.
{"formula": "Nb3SeI3Br4", "space_group": "P3m1", "property": "Bader charges", "method": {"name": "r²SCAN+rVV10, with Bader's analysis of the density", "program": "our DFT code", "known_error": "In our tests on over 100 crystals, our DFT code's and VASP's mean charges of an element differed by 0.01 e in the median, and by about 0.3 e at most, in perchlorates, where our DFT code's match a calculation with all the electrons."}, "notes": ["Sites are numbered by element in the order of the structure's list, and are given only where an element's atoms differ by 0.05 e or more.", "A Bader charge is not an oxidation state: in a salt it's usually smaller, and in an alloy it also counts how the atoms share the space.", "Our own script averages the atoms' charges, and gives any maximum of the density on a bond between two like atoms of a non-metal or metalloid to those atoms.", "The values leave out spin–orbit coupling."], "caution": "The crystal's structure or ground state is in some doubt; see the notes after the results.", "structure": {"cell": {"a": 7.386, "c": 6.589}, "sites": [["Nb", "3d", 0.1319, 0.8681, 0], ["Se", "1a", 0, 0, 0.2837], ["I", "3d", 0.5023, 0.4977, 0.2424], ["Br", "1b", "1/3", "2/3", 0.7967], ["Br", "3d", 0.8334, 0.1666, 0.746]], "relaxed_in": "r²SCAN+rVV10", "starting_structure": "a calculated one, made by putting other elements into a structure from the Materials Project or the Crystallography Open Database and relaxing it with the learned potential PET-OMat"}, "values": {"mean_charges_e": {"Nb": 1.41, "Se": -0.71, "I": -0.45, "Br": -0.54}, "charges_of_unlike_sites_e": {"Br1": -0.62, "Br2": -0.52}, "mean_basin_volumes_Å3": {"Nb": 14.7, "Se": 27.9, "I": 37.9, "Br": 31.4}}, "ground_state": {"method": "r²SCAN+rVV10", "program": "our DFT code", "energy_above_hull_meV_per_atom": 14, "magnetic_order": "none"}, "notes_on_the_results": {"notes": ["The remaining notes are on the crystal's structure and ground state.", "At its size, the gap in r²SCAN+rVV10 is typically 20 to 40% too narrow, by our tests, and can be under half the real one."]}, "run_times": {"this_property": ["Our DFT code, r²SCAN+rVV10 single point with Bader charges (11 atoms, 150 k-points): 68 s on 4 vCPUs (Intel Xeon)."]}}